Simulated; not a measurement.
{"formula": "Ti5As3", "space_group": "Pnma", "property": "plasma frequency and Fermi velocity", "method": {"name": "r²SCAN", "program": "The DFT code and BoltzTraP2 26.3.1", "known_error": "In our tests on 28 metals, its plasma frequencies missed the measured ones by 13% in the median and were mostly too high, most of all in the magnets Fe and FeSn, at 1.7 and 2.6 times the measured."}, "notes": ["BoltzTraP2 interpolated the bands from 1260 irreducible k-points. The sums over the Fermi surface are at 300 K, without spin–orbit coupling. The plasma frequency is Drude's, unscreened. All electrons are taken to have one mean free path λ, which isn't calculated. Correlations that make electrons heavier are left out."], "caution": "The crystal's structure or ground state is in some doubt; see the notes after the results.", "values": {"plasma_frequency_eV": 1.63, "rms_fermi_velocity_1e5_m_per_s": 1.49, "resistivity_times_mean_free_path_1e-16_ohm_m2": 30.1, "lowest_plasma_frequency_eV": 1.62, "highest_plasma_frequency_eV": 1.64, "resistivity_times_mean_free_path_along_best_axis_1e-16_ohm_m2": 28.1, "resistivity_times_mean_free_path_along_worst_axis_1e-16_ohm_m2": 31.8}, "structure": {"cell": {"a": 9.805, "b": 7.736, "c": 6.737}, "sites": [["Ti", "4c", 0.0018, 0.25, 0.0297], ["Ti", "4c", 0.2311, 0.25, 0.3303], ["Ti", "4c", 0.2904, 0.25, 0.8417], ["Ti", "8d", 0.061, 0.052, 0.699], ["As", "4c", 0.4812, 0.25, 0.0837], ["As", "8d", 0.175, 0.5095, 0.0719]], "relaxed_in": "r²SCAN", "starting_structure": "a calculated one from the Materials Project"}, "ground_state": {"method": "r²SCAN", "program": "dft", "energy_above_hull_meV_per_atom": 24, "magnetic_order": "none"}, "notes_on_the_results": {"notes": ["The plasma frequency is 1.64 eV along c, 1.63 along a and 1.62 along b, with a root mean square of 1.63. On their own k-mesh, these sums have 0.73 states per eV and atom at the Fermi level.", "The resistivity times λ is 28.1 × 10⁻¹⁶ Ω m² along c, 30.6 along b and 31.8 along a, with a harmonic mean of 30.1.", "The remaining notes are on the crystal's structure and ground state.", "Learned potentials relaxed some other structures of this formula and put them higher, and DFT didn't calculate them, so one may still be lower."]}, "run_times": {"this_property": ["r²SCAN single point with band energies, 10 runs (32 atoms, 96 k-points): from 36 s (bands at 36 k-points) to 3.4 min (bands at 320 k-points) on 16 vCPUs (AMD EPYC), summing to 21 min.", "BoltzTraP2, band interpolation and Boltzmann transport, 5 runs (32 atoms, 14 bands): from 3 s (200 irreducible k-points) to 17 s (1,260 irreducible k-points) on 4 vCPUs (AMD EPYC), summing to 32 s.", "Together these used 5.5 vCPU-hours."]}}